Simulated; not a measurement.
{"formula": "La2IrPd3Al4", "space_group": "P-4m2", "property": "orbital make-up of the electronic states", "method": {"name": "r²SCAN, with Löwdin's projections of the states", "program": "our DFT code", "known_error": "In our tests on 61 crystals, our DFT code and VASP agreed within 0.05 eV on a centre and 1 point on a share nine times in ten, but another choice of orbitals often changes a share by 10 to 60% of itself, and typically moves a centre by 0.1 eV, or by 0.3 for an early metal's d and 0.7 for a metal's p."}, "notes": ["Our DFT code projects the states on free atoms' orbitals, made orthogonal by Löwdin's method, and our own script averages over energy, so counts and shares are approximate.", "A shell's centre is the mean energy of the middle 80% of its filled states, over all its element's atoms, and its marks are the means around their 10% and 90% points. Its count includes its share of the bonds, so a formally empty shell has one too.", "Energies are from the Fermi level, and states are counted down to −12 eV, or −17 for La 5d and Al 3p. A shell may have gaps between its marks, so its centre is a mean and needn't be a level. Weight in a distant band can pull a mark far out, and the centre too.", "Densities of states are of both spins, and are converged to about 5%, except beside narrow peaks and in dips. Those at the Fermi level are averaged over about 0.1 eV, so beside a steep edge they take in its tail.", "The rest of the states lies in shells that aren't named, such as most elements' outer s, or in no orbital, as between the atoms. Most metals' empty p shells aren't projected on, so their neighbours' counts and shares take in part of that weight.", "The d shell of La is wide enough to take in part of the neighbours' states, so its weight in the filled states and at the Fermi level can be too high.", "The f shell of La is empty in the free atom, so its count is mixed in from other states, and its weight in the filled states and at the Fermi level depends much on the projection.", "These states are calculated without spin–orbit coupling, which would split Ir 5d."], "values": {"filled_shells": {"La 5d": {"electrons_per_atom": 2.1, "centre_eV": -2.48, "lower_mark_eV": -6.0, "upper_mark_eV": -0.2}, "La 4f": {"electrons_per_atom": 0.2, "centre_eV": -2.03, "lower_mark_eV": -4.7, "upper_mark_eV": -0.2}, "Ir 5d": {"electrons_per_atom": 8.2, "centre_eV": -2.9, "lower_mark_eV": -4.8, "upper_mark_eV": -1.6}, "Pd 4d": {"electrons_per_atom": 9.3, "centre_eV": -3.78, "lower_mark_eV": -5.0, "upper_mark_eV": -2.6}, "Al 3p": {"electrons_per_atom": 2.0, "centre_eV": -2.86, "lower_mark_eV": -5.8, "upper_mark_eV": -0.4}}, "states_at_the_fermi_level_per_eV_per_atom": 0.71, "mean_states_per_eV_per_atom_in_ranges_from_the_fermi_level": {"−1.5 to 0 eV": 0.46, "−0.3 to 0 eV": 0.62, "0 to 0.3 eV": 0.76, "0 to 1.5 eV": 0.53}, "shares_at_the_fermi_level_percent": {"Al 3p": 39, "La 5d": 29, "Pd 4d": 10, "Ir 5d": 8, "La 4f": 3, "the rest": 11}, "states_at_the_fermi_level_per_eV_per_atom_of_its_element": {"La 5d": 1.05, "La 4f": 0.098, "Ir 5d": 0.55, "Pd 4d": 0.24, "Al 3p": 0.69}}, "structure": {"cell": {"a": 4.354, "c": 10.252}, "sites": [["La", "2g", 0, 0.5, 0.2446], ["Ir", "1a", 0, 0, 0], ["Pd", "1b", 0.5, 0.5, 0], ["Pd", "2g", 0, 0.5, 0.6307], ["Al", "1c", 0.5, 0.5, 0.5], ["Al", "1d", 0, 0, 0.5], ["Al", "2g", 0, 0.5, 0.8796]], "relaxed_in": "r²SCAN", "starting_structure": "a calculated one from the Alexandria database"}, "ground_state": {"method": "r²SCAN", "program": "our DFT code", "energy_above_hull_meV_per_atom": 11, "magnetic_order": "none"}, "notes_on_the_results": {"notes": ["Within 1.5 eV of the Fermi level the density of states, per eV and atom and averaged over about 0.1 eV, is highest (0.77) at +0.10 eV. It stays above half of that from −1.08 to +1.23 eV. Within 1.5 eV of the Fermi level it is lowest (0.31) at the lower end of that range."]}, "run_times": {"this_property": ["Our DFT code, r²SCAN single point with density of states (10 atoms, 256 k-points, 1,575-point k-mesh for the density of states): 26 s on 16 vCPUs (AMD EPYC)."]}}